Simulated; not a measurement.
{"formula": "Mg2HgS3", "space_group": "Fdd2", "property": "point defect", "of": {"defect": "interstitial Mg"}, "method": {"name": "r²SCAN supercell at one k-point, searched from several starting structures in PBEsol, corrected for its size, and set against HSE06's band edges", "program": "VASP 6.6.1, with our DFT code for the band edges and the permittivity, and pydefect 0.10.1 for the correction"}, "notes": ["Charges from +2 to 0 were calculated, in a supercell of 72 atoms whose images lie 11.5 Å apart. There, at one mean-value k-point, away from Γ, VASP relaxed nine defect structures with PBEsol, and then, with r²SCAN, the best at each charge that the defect held. A relaxation stops, often at its first step in the second functional, once it is predicted to gain under 4 meV more in the first or 8 meV in the second, and that gain is counted. One that runs out of steps may have up to 50 meV left. The size correction (after Kumagai and Oba) uses a static permittivity of 9.1 to 9.9 by axis.", "Only its likeliest places were calculated, so a lower one may have been missed. Only the nearest neighbours are listed, so longer bonds may be left out. HSE06 often makes so wide a gap too narrow, by a few tenths of an eV or, in the widest, by over 2 eV, so levels may lie further from one edge or both than is given, and one just inside the true gap may be missed. The edges' error also passes into the formation energies of charged states, and of those with a shallow or localised carrier.", "The remaining notes are on the crystal's structure and ground state.", "The gap in r²SCAN is typically 20 to 30% too narrow, by our tests."], "caution": "Some of these results are doubtful; see the notes after them.", "structure": {"cell": {"a": 8.116, "b": 24.353, "c": 11.504}, "sites": [["Mg", "8a", 0, 0, 0], ["Mg", "8a", 0, 0, 0.4986], ["Mg", "16b", 0.0015, 0.1657, 0.4978], ["Hg", "16b", 0.0004, 0.3312, 0.4989], ["S", "16b", 0, 0.2455, 0.3684], ["S", "16b", 0.0102, 0.0811, 0.875], ["S", "16b", 0.0092, 0.4173, 0.8775]], "relaxed_in": "r²SCAN", "starting_structure": "a calculated one from the Alexandria database"}, "values": {"host_band_gap_eV": 2.75, "stable_charges": null, "transition_levels": [{"charges": "+2/+1", "above_valence_band_eV": null, "below_conduction_band_eV": null}, {"charges": "+1/0", "above_valence_band_eV": null, "below_conduction_band_eV": null}], "formation_energy_with_fermi_level_at_valence_band_top_eV": {"+2": -1.4, "+1": null, "0": 3.13}, "formation_energy_with_fermi_level_in_mid_gap_eV": null, "growth_for_these_energies": {"favours_the_defect": "most", "chemical_potentials_from_elements_at_0_K_eV": {"Mg": -2.87}, "in_equilibrium_with": ["the phases into which the crystal would decompose, in its place", "elemental Hg", "solid HgS from the Materials Project", "solid MgS from the Materials Project"]}, "opposite_growth": {"chemical_potentials_from_elements_at_0_K_eV": {"Mg": -3.35}, "in_equilibrium_with": ["the phases into which the crystal would decompose, in its place", "elemental S", "solid MgS from the Materials Project"], "adds_to_formation_energy_eV": 0.48}, "unpaired_electrons": {"+2": 0, "+1": 1, "0": 0}}, "ground_state": {"method": "r²SCAN", "program": "our DFT code", "energy_above_hull_meV_per_atom": 34, "magnetic_order": "none"}, "notes_on_the_results": {"notes": ["Aligned by the mean electrostatic potential, HSE06's valence-band top lies 0.40 eV below r²SCAN's, and its conduction-band bottom 0.15 eV above r²SCAN's, whose gap is 2.20 eV with the supercell's settings. These values leave out spin–orbit coupling, which hardly changes the ground state's gap. Unless it is said below, a deep level stays put while those edges move, so its depth changes by that edge's shift.", "The charges' crossing (+2/0) lies 2.27 eV above the valence-band top.", "At a charge of +2, it has 4 S at 2.37 to 2.43 Å. At a charge of 0, it has 4 S at 2.45 to 2.63 Å and 1 Hg at 2.60 Å, and one Hg atom has moved 1.0 Å off its site. At a charge of +1 the defect has the localised electron. 40% of its orbital is on one Hg, with 52% in all on four S nearby. The Hg's 4 bonds to S, of 2.44 to 2.83 Å, lengthen by between 0.17 and 0.30 Å.", "These energies put the crystal 34 meV per atom above its competing phases of other formulas, so it is taken as level with them, which narrows the chemical potentials' range or fixes them. From its element at 0 K, whatever else that would form, it costs 2.87 eV less.", "The following capture's numbers are only for information, and aren't settled, since the energy of one of its two charges isn't. At a charge of +1 the defect can capture a hole from the valence-band top, which frees 1.97 eV. The atoms then move, by 5.2 amu^½ Å in mass-weighted distance, and give 0.97 eV to phonons, so the emission peaks at 1.01 eV. Of that relaxation, 0.17 eV is the correction for the cell's size, mostly for the ions' polarisation beyond it. The motion and its forces are only those within the cell. By the forces that set off that motion, the phonons' mean energy is 27 meV, and so the Huang–Rhys factor is 36. That makes the band 0.38 eV wide at half its height in the cold, and 0.55 eV at 300 K. The two states' parabolas cross 0.26 eV up, which is the classical barrier to capture without light. Any error in HSE06's gap passes into these energies.", "No run was made at a negative charge, since the search stops where PBEsol shows no level of the defect's own for more electrons, so such a state isn't ruled out.", "At a charge of +1 the electron is loosely trapped. In our tests such ones came out up to 1.1 eV deeper than in HSE06, so that charge's energy and levels aren't settled. That charge may be the lowest in mid-gap, so the energy there isn't settled.", "These numbers aren't settled, and are only for information. The charges that came out stable are +2, +1 and 0. With the Fermi level at the valence-band top, the formation energy came out at 0.57 eV at a charge of +1. A localised carrier's energy is from an orbital of the distorted cell without it, and moves with its band edge from r²SCAN to HSE06. Counted from the valence-band top, the runs put the level (+2/+1) at 1.97 eV and the level (+1/0) at 2.56 eV. In mid-gap the formation energy came out at 1.34 eV.", "With the Fermi level less than 0.70 eV above the valence-band top its energy is below zero, so it would form until it had pushed the Fermi level back."], "on_the_method": {"known_error": "This sort of defect wasn't checked systematically, but donors' levels deeper than 0.1 eV were 0.4 eV from measured ones on average, and anion vacancies' 0.6 eV; formation energies were 0.5 eV off for Schottky and Frenkel pairs, nearly all in halides, and a like calculation of neutral oxygen vacancies was 0.8 eV off."}}, "run_times": {"this_property": ["Our DFT code, r²SCAN single point (24 atoms, 25 k-points): 18 s on 4 vCPUs (AMD EPYC).", "Our DFT code, HSE06 single point (24 atoms, 25 k-points): 1.7 min on 32 vCPUs (AMD EPYC).", "Our DFT code, r²SCAN single point with band energies (24 atoms, 32 k-points, bands at 4 k-points): 32 s on 4 vCPUs (AMD EPYC).", "Our DFT code, r²SCAN DFPT Γ-point phonons, permittivity and Born charges with their ground state (24 atoms, 32 k-points, further k-points of its own for the field's response): 3.4 min on 16 vCPUs (AMD EPYC).", "pydefect, finite-size charge corrections, 11 runs: 2 to 5 s each on 4 vCPUs (AMD EPYC), summing to 33 s.", "Its runs, timed or not, include those on the perfect crystal, and any on an element, but not those behind its hull of competing phases."]}}